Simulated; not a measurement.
{"formula": "Eu2Sn2O7", "space_group": "Fd-3m", "property": "orbital make-up of the electronic states", "method": {"name": "r²SCAN, with Löwdin's projections of the states", "program": "our DFT code", "known_error": "In our tests on 61 crystals, our DFT code and VASP agreed within 0.05 eV on a centre and 1 point on a share nine times in ten, but another choice of orbitals often changes a share by 10 to 60% of itself, and typically moves a centre by 0.1 eV, or by 0.3 for an early metal's d and 0.7 for a metal's p."}, "notes": ["Our DFT code projects the states on free atoms' orbitals, made orthogonal by Löwdin's method, and our own script averages over energy, so counts and shares are approximate.", "A shell's centre is the mean energy of the middle 80% of its filled states, over all its element's atoms, and its marks are the means around their 10% and 90% points. Its count includes its share of the bonds, so a formally empty shell has one too.", "What a shell has below the lowest energy that is counted, as in the 2s bands of N, O and F, is left out, so its count can be short.", "Energies are from the valence-band top, and states are counted down to −12 eV, or −17 for Sn 5s. A shell may have gaps between its marks, so its centre is a mean and needn't be a level. Weight in a distant band can pull a mark far out, and the centre too.", "The shares of the highest filled and the lowest empty state are means over any states that are degenerate with them. Those within 0.3 eV can differ, since a flatter band nearby can outweigh that state.", "The rest of the states lies in shells that aren't named, such as most elements' outer s, or in no orbital, as between the atoms. Most metals' empty p shells aren't projected on, so their neighbours' counts and shares take in part of that weight.", "The d shell of Eu is wide enough to take in part of the neighbours' states, so its weight in the filled states can be too high.", "These states are calculated without spin–orbit coupling, which would split Eu 4f and Sn 5p.", "The remaining notes are on the crystal's structure and ground state.", "r²SCAN puts Eu's filled 4f levels too high, which narrows the gap of a compound of divalent Eu or closes it, and its volume can be 5% too small. It also binds trivalent Eu too weakly, by about 0.6 eV for each Eu atom beyond its usual error, in our test against measurement.", "Beside the open 4f shell of trivalent Ce, Eu or Yb, the gap in r²SCAN usually opens at the 4f levels, and was 4 to 8 times too narrow in our tests on five oxides.", "r²SCAN can choose the wrong magnetic order, or give one to a crystal that really has none."], "caution": "The crystal's structure or ground state is in some doubt; see the notes after the results.", "structure": {"origin_choice": 2, "cell": {"a": 10.507}, "sites": [["Eu", "16c", 0, 0, 0], ["Sn", "16d", 0.5, 0.5, 0.5], ["O", "8a", 0.125, 0.125, 0.125], ["O", "48f", 0.4153, 0.125, 0.125]], "relaxed_in": "r²SCAN", "starting_structure": "a calculated one from the Materials Project"}, "values": {"filled_shells": {"Eu 5d": {"electrons_per_atom": 1.1, "centre_eV": -2.76, "lower_mark_eV": -4.4, "upper_mark_eV": -1.3}, "Eu 4f": {"electrons_per_atom": 6.2, "centre_eV": -0.94, "lower_mark_eV": -1.8, "upper_mark_eV": -0.3}, "Sn 5s": {"electrons_per_atom": 0.7, "centre_eV": -6.38, "lower_mark_eV": -9.2, "upper_mark_eV": -4.0}, "Sn 5p": {"electrons_per_atom": 0.9, "centre_eV": -3.84, "lower_mark_eV": -5.3, "upper_mark_eV": -2.1}, "O 2p": {"electrons_per_atom": 4.9, "centre_eV": -2.33, "lower_mark_eV": -4.8, "upper_mark_eV": -0.9}}, "shares_within_0.3_eV_of_the_valence_band_top_percent": {"Eu 4f": 64, "O 2p": 32, "Eu 5d": 2, "the rest": 2}, "shares_within_0.3_eV_of_the_conduction_band_bottom_percent": {"Eu 4f": 83, "O 2p": 13, "Sn 5p": 1, "Eu 5d": 1, "the rest": 2}, "shares_of_the_highest_filled_state_percent": {"Eu 4f": 65, "O 2p": 32, "the rest": 2}, "shares_of_the_lowest_empty_state_percent": {"Eu 4f": 95, "O 2p": 1, "Sn 5p": 1, "the rest": 3}, "other_spins_edge_below_the_valence_band_top_eV": 0.38, "other_spins_edge_above_the_conduction_band_bottom_eV": 2.9, "top_and_bottom_have_opposite_spins": false}, "ground_state": {"method": "r²SCAN", "program": "our DFT code", "energy_above_hull_meV_per_atom": 0, "magnetic_order": "ferromagnetic"}, "notes_on_the_results": {"notes": ["The remaining notes are on the crystal's structure and ground state.", "Its Eu has a moment of about 6 μB, which marks it as trivalent, or nearly so. The real trivalent ion has no moment in its ground state, since its orbital moment, which is left out here, cancels its spin. r²SCAN also puts its one empty majority-spin 4f level at or just above the Fermi level, which closes any real gap or makes it far too narrow."]}, "run_times": {"this_property": ["Our DFT code, r²SCAN single point with density of states (22 atoms, 5×5×5 k-mesh, 9×9×9 k-mesh for the density of states, spin-polarised): 38 s on 16 vCPUs (AMD EPYC)."]}}